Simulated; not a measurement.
{"material": "amorphous SiO₂/largely crystalline HfO₂ with an oxide layer of 75% Ca and 25% Li", "family": "dipole layers between amorphous silica and largely crystalline hafnia", "design": {"dopant": "Ca", "codopant": "Li", "share": 25}, "added_cations_1e14_per_cm2": {"Ca": 5.44, "Li": 1.81}, "method": "Learned potentials made this structure. NEP89 quenched the two films, and PET-MAD relaxed them, and then, with every mass set to 25 u, melted the middle of the stack at 5000 K, held it at 3200 K for 4.5 ps, cooled it to 1400 K in 9 ps and then to 100 K, and relaxed it. r²SCAN at 500 eV (PAW, Γ point, dipole correction) then relaxed it for up to 12 steps, towards 0.12 eV/Å. Atoms tagged 0 stayed where the potentials put them, and those tagged 2 moved as one body. The undoped stacks' and crystalline oxides' values were calculated beforehand in the DFT code, with the same PAW files. A threshold shift is the vacuum step of a blank, which is the same stack with a layer of HfO₂, less this stack's.", "check_against_measurements": "This method missed its check: for six elements, differences between mean shifts were 0.32 V off, where 0.25 was allowed and predicting no change gives 0.44. That supports a large change's direction, and not its size. The other quantities are unchecked. No measured shift was compared for Ca. No measured shift was compared for Li.", "limits": "There is no silicon channel, gate metal or fixed charge, and the layer was put at the interface by hand. The potentials have no explicit long-range electrostatics. PET-MAD's energies favour large dipoles more than r²SCAN's do, so it probably exaggerates differences between layers. The slab's free faces can set its gap. The melt's height is fixed by an assumed volume for each oxide, which the added thickness mostly repeats.", "note": "This is one small glass. Its step scatters from glass to glass by 0.6 to 1.2 V, depending on the layer, so only the mean of many is a prediction. A state's shares are as the DFT code divides it among the atoms, and another division would give other shares.", "zero_of_the_shifts": "The blank only adds HfO₂ to HfO₂, which should shift nothing, yet its vacuum step lies 0.26 ± 0.05 V from that of the stack with no layer, for an unknown cause. So the zero of these shifts is unsure by about that much, and those from the blank were mostly more negative than the measured ones.", "threshold_shift_of_all_cells_V": {"mean": -0.834, "standard_error": 0.082, "cells": 124, "mean_from_the_stack_with_no_layer": -0.563}, "r2SCAN": {"vacuum_step_hafnia_less_silica_eV": 0.52, "slab_gap_eV": 3.526, "highest_filled_state_shares": {"O": 0.95, "Si": 0.0, "Hf": 0.03, "Ca": 0.02, "Li": 0.0}, "lowest_empty_state_shares": {"O": 0.7, "Si": 0.25, "Hf": 0.0, "Ca": 0.03, "Li": 0.02}, "threshold_shift_V": -1.935, "largest_force_left_eV_per_angstrom": 0.112, "dopants": {"Ca": {"effective_coordination_number": 4.77, "oxygen_bond_angstrom": 2.356, "share_of_its_oxygens_on_Si": 0.45, "share_of_its_oxygens_on_Hf": 0.65}, "Li": {"effective_coordination_number": 3.1, "oxygen_bond_angstrom": 1.936, "share_of_its_oxygens_on_Si": 1.0, "share_of_its_oxygens_on_Hf": 0.0}}, "Si_O_Si_bridges": 44, "oxygens_on_one_Si": 8, "O_O_bonds": 0}, "structure_from_the_learned_potentials": {"cell_angstrom": [10.5, 10.5, 28.0], "elements": "O O O O O Si Si O Si Si Si O Si Si O O O Si O Si Si O O Si Si Si O O O O O Si O O O O O O O O Si O O O Si O O O O O O O O Si O O O Si Si O Si Si Si O Si O Si O O O O O Hf O O O Hf O Hf O O O O O O O Hf O O O Hf Hf O O O O Hf O O O O O O Hf Hf O Hf O Hf O O Hf O O Hf Hf O O Hf O Hf O Hf O Hf O Hf O O Hf O Hf O O Hf O O O O O O O Hf Hf Ca Ca Ca O Li O O O Ca O Ca O O Li Ca", "tags": "101011000000111100101101001100010011001110100001010111001011010010110110211222221212112212212221212111111112222111222112211211122212121221211211111111111111111", "positions_angstrom": [[9.782, 7.681, 10.4], [6.463, 9.793, 5.233], [8.482, 6.331, 12.161], [7.145, 3.904, 5.614], [6.358, 5.126, 12.611], [9.365, 0.875, 9.002], [5.062, 9.721, 6.071], [4.737, 3.018, 6.157], [2.286, 0.317, 6.151], [1.471, 7.931, 7.42], [6.609, 5.971, 8.506], [3.157, 4.156, 7.887], [1.795, 5.111, 12.269], [9.757, 6.257, 11.163], [1.335, 8.205, 8.999], [0.928, 3.904, 13.036], [5.326, 6.929, 8.132], [5.747, 4.28, 6.349], [3.003, 5.539, 13.195], [3.699, 2.698, 7.347], [0.409, 8.827, 10.163], [4.554, 2.126, 11.228], [3.79, 0.089, 5.515], [6.068, 1.686, 11.774], [8.681, 3.822, 6.182], [6.807, 9.943, 8.5], [10.03, 10.152, 9.806], [4.122, 8.739, 11.466], [4.597, 8.189, 5.961], [6.177, 4.528, 7.9], [0.676, 4.201, 8.526], [3.656, 1.686, 9.969], [8.748, 3.639, 7.802], [8.982, 10.395, 5.294], [0.602, 6.213, 12.026], [6.777, 5.952, 10.092], [1.889, 9.407, 6.862], [8.011, 6.479, 7.786], [9.717, 2.288, 9.723], [7.702, 0.766, 8.888], [2.128, 4.052, 9.237], [4.516, 2.015, 8.566], [6.857, 2.147, 18.68], [9.978, 0.842, 7.51], [9.97, 1.032, 5.894], [5.452, 10.163, 7.61], [8.366, 7.775, 5.471], [2.3, 2.529, 9.773], [2.732, 6.909, 7.167], [1.41, 9.167, 11.4], [0.962, 0.732, 5.287], [2.995, 0.12, 12.991], [3.172, 0.18, 10.196], [10.325, 3.924, 14.305], [9.45, 2.54, 5.535], [2.49, 1.681, 7.024], [6.414, 7.796, 12.013], [7.912, 9.303, 5.812], [5.706, 9.056, 11.298], [6.353, 9.124, 9.796], [9.066, 6.73, 6.526], [6.891, 6.28, 11.684], [4.341, 6.862, 6.822], [4.889, 5.607, 5.917], [2.903, 9.837, 11.594], [9.337, 5.275, 5.844], [9.735, 3.788, 9.106], [6.037, 0.011, 11.949], [0.046, 7.358, 6.856], [2.249, 4.868, 10.639], [9.436, 4.938, 10.217], [7.828, 9.237, 7.446], [9.576, 9.333, 21.227], [1.395, 5.892, 18.904], [3.854, 4.118, 17.1], [0.189, 0.583, 20.947], [6.908, 7.583, 22.318], [5.756, 2.333, 22.757], [4.317, 2.331, 21.238], [2.948, 9.325, 22.7], [9.376, 9.345, 19.034], [0.504, 5.834, 22.763], [1.36, 7.379, 16.885], [5.757, 5.836, 22.757], [3.995, 5.847, 19.115], [9.39, 2.256, 19.074], [6.909, 4.084, 22.323], [2.947, 5.828, 22.711], [1.473, 0.77, 16.853], [0.19, 4.082, 20.951], [9.574, 2.334, 21.23], [2.629, 7.546, 18.637], [2.911, 0.582, 20.752], [5.437, 4.081, 20.941], [2.948, 2.324, 22.716], [4.057, 9.314, 19.028], [9.575, 5.834, 21.226], [1.538, 2.302, 18.863], [0.505, 2.331, 22.767], [6.834, 9.382, 18.88], [3.993, 2.407, 19.161], [0.929, 9.273, 15.144], [10.29, 5.346, 15.164], [5.244, 2.541, 17.502], [0.079, 5.9, 17.202], [9.317, 7.684, 16.974], [0.242, 9.332, 16.975], [5.438, 7.58, 20.932], [4.32, 5.829, 21.237], [2.914, 7.569, 20.752], [8.196, 2.337, 22.695], [8.091, 7.762, 18.61], [5.684, 2.661, 15.617], [4.705, 9.173, 15.391], [1.657, 7.579, 22.336], [1.655, 4.078, 22.343], [8.164, 4.083, 20.738], [5.773, 5.678, 15.328], [5.138, 5.863, 17.153], [8.164, 0.587, 20.738], [6.905, 0.584, 22.321], [9.072, 5.783, 18.854], [2.718, 0.614, 18.576], [8.196, 9.334, 22.688], [2.556, 4.136, 18.676], [4.2, 0.737, 17.191], [7.99, 0.462, 18.464], [2.912, 4.071, 20.759], [0.506, 9.331, 22.764], [4.321, 9.33, 21.229], [6.755, 0.256, 16.728], [1.657, 0.579, 22.339], [0.14, 2.534, 15.126], [0.192, 7.584, 20.942], [8.054, 3.863, 18.645], [5.757, 9.333, 22.75], [8.196, 5.837, 22.69], [1.565, 9.347, 18.547], [8.167, 7.581, 20.735], [6.316, 4.485, 18.01], [6.478, 7.387, 17.477], [5.435, 0.583, 20.936], [0.139, 2.296, 17.327], [5.335, 9.304, 17.292], [5.051, 0.629, 14.598], [2.835, 7.908, 15.016], [7.887, 2.135, 15.285], [8.775, 3.766, 13.812], [7.597, 3.551, 12.356], [7.107, 2.428, 10.849], [9.408, 0.55, 16.941], [6.252, 2.163, 13.287], [4.828, 4.227, 13.982], [8.893, 3.578, 16.885], [1.43, 0.764, 14.515], [1.072, 4.12, 17.196], [3.879, 7.487, 17.071], [6.655, 2.6, 9.098], [7.888, 5.761, 14.552]]}, "structure_after_r2SCAN": {"cell_angstrom": [10.5, 10.5, 28.0], "elements": "O O O O O Si Si O Si Si Si O Si Si O O O Si O Si Si O O Si Si Si O O O O O Si O O O O O O O O Si O O O Si O O O O O O O O Si O O O Si Si O Si Si Si O Si O Si O O O O O Hf O O O Hf O Hf O O O O O O O Hf O O O Hf Hf O O O O Hf O O O O O O Hf Hf O Hf O Hf O O Hf O O Hf Hf O O Hf O Hf O Hf O Hf O Hf O O Hf O Hf O O Hf O O O O O O O Hf Hf Ca Ca Ca O Li O O O Ca O Ca O O Li Ca", "tags": "101011000000111100101101001100010011001110100001010111001011010010110110211222221212112212212221212111111112222111222112211211122212121221211211111111111111111", "positions_angstrom": [[9.713, 7.646, 10.389], [6.463, 9.793, 5.233], [8.409, 6.304, 12.164], [7.145, 3.904, 5.614], [6.282, 4.959, 12.457], [9.344, 0.872, 8.995], [5.062, 9.721, 6.071], [4.737, 3.018, 6.157], [2.286, 0.317, 6.151], [1.471, 7.931, 7.42], [6.609, 5.971, 8.506], [3.157, 4.156, 7.887], [1.732, 5.049, 12.194], [9.685, 6.228, 11.174], [1.288, 8.187, 8.987], [0.884, 3.757, 12.773], [5.326, 6.929, 8.132], [5.747, 4.28, 6.349], [2.892, 5.486, 13.176], [3.699, 2.698, 7.347], [0.332, 8.787, 10.139], [4.472, 2.07, 11.239], [3.79, 0.089, 5.515], [6.021, 1.569, 11.64], [8.681, 3.822, 6.182], [6.807, 9.943, 8.5], [9.969, 10.124, 9.788], [4.038, 8.621, 11.202], [4.597, 8.189, 5.961], [6.177, 4.528, 7.9], [0.676, 4.201, 8.526], [3.611, 1.667, 9.946], [8.748, 3.639, 7.802], [8.982, 10.395, 5.294], [0.557, 6.176, 11.984], [6.792, 5.932, 10.067], [1.889, 9.407, 6.862], [8.011, 6.479, 7.786], [9.713, 2.275, 9.719], [7.693, 0.768, 8.843], [2.13, 4.06, 9.223], [4.516, 2.015, 8.566], [6.692, 1.765, 18.298], [9.978, 0.842, 7.51], [9.97, 1.032, 5.894], [5.452, 10.163, 7.61], [8.366, 7.775, 5.471], [2.277, 2.534, 9.75], [2.732, 6.909, 7.167], [1.352, 9.145, 11.346], [0.962, 0.732, 5.287], [3.022, 0.018, 12.826], [3.114, 0.152, 10.065], [10.254, 3.665, 14.026], [9.45, 2.54, 5.535], [2.49, 1.681, 7.024], [6.285, 7.695, 11.967], [7.912, 9.303, 5.812], [5.63, 8.925, 11.17], [6.398, 9.014, 9.726], [9.066, 6.73, 6.526], [6.827, 6.194, 11.673], [4.341, 6.862, 6.822], [4.889, 5.607, 5.917], [2.877, 9.758, 11.437], [9.337, 5.275, 5.844], [9.735, 3.779, 9.11], [5.909, -0.098, 11.772], [0.046, 7.358, 6.856], [2.28, 4.908, 10.586], [9.394, 4.917, 10.208], [7.828, 9.237, 7.446], [9.376, 8.952, 20.869], [1.223, 5.529, 18.585], [3.657, 3.761, 16.75], [-0.011, 0.202, 20.59], [6.707, 7.201, 21.96], [5.556, 1.952, 22.399], [4.116, 1.95, 20.88], [2.748, 8.943, 22.342], [9.191, 8.97, 18.633], [0.304, 5.452, 22.405], [1.168, 7.049, 16.582], [5.556, 5.455, 22.399], [3.808, 5.475, 18.765], [9.2, 1.886, 18.696], [6.708, 3.702, 21.965], [2.747, 5.446, 22.353], [1.281, 0.383, 16.51], [-0.011, 3.7, 20.593], [9.373, 1.952, 20.872], [2.451, 7.198, 18.297], [2.711, 0.2, 20.394], [5.236, 3.7, 20.583], [2.748, 1.942, 22.358], [3.867, 8.925, 18.672], [9.375, 5.452, 20.868], [1.346, 1.911, 18.515], [0.304, 1.949, 22.409], [6.651, 9.02, 18.504], [3.79, 2.036, 18.802], [0.738, 8.902, 14.78], [10.246, 5.06, 14.895], [5.051, 2.178, 17.188], [-0.077, 5.542, 16.941], [9.098, 7.272, 16.581], [0.058, 8.952, 16.613], [5.238, 7.198, 20.574], [4.119, 5.448, 20.879], [2.714, 7.188, 20.394], [7.995, 1.956, 22.337], [7.909, 7.39, 18.262], [5.449, 2.326, 15.309], [4.588, 8.779, 15.023], [1.456, 7.197, 21.978], [1.454, 3.697, 21.985], [7.964, 3.702, 20.38], [5.709, 5.279, 15.101], [4.949, 5.486, 16.875], [7.964, 0.206, 20.38], [6.705, 0.202, 21.963], [8.894, 5.418, 18.53], [2.536, 0.228, 18.226], [7.995, 8.952, 22.33], [2.373, 3.757, 18.335], [4.029, 0.344, 16.845], [7.815, 0.088, 18.077], [2.712, 3.69, 20.401], [0.305, 8.95, 22.406], [4.121, 8.948, 20.871], [6.577, -0.116, 16.336], [1.456, 0.198, 21.981], [0.061, 2.24, 14.777], [-0.008, 7.202, 20.584], [7.869, 3.497, 18.306], [5.556, 8.952, 22.392], [7.996, 5.456, 22.332], [1.372, 8.988, 18.205], [7.966, 7.2, 20.377], [6.113, 4.099, 17.73], [6.3, 6.996, 17.163], [5.234, 0.202, 20.578], [-0.026, 1.93, 16.992], [5.159, 8.913, 16.937], [4.976, 0.279, 14.373], [2.681, 7.488, 14.693], [7.747, 1.86, 14.986], [8.718, 3.565, 13.523], [7.522, 3.436, 12.164], [6.978, 2.349, 10.665], [9.221, 0.214, 16.535], [6.35, 1.96, 13.128], [4.723, 3.94, 13.764], [8.722, 3.308, 16.528], [1.27, 0.401, 14.224], [0.89, 3.752, 16.892], [3.708, 7.122, 16.725], [6.573, 2.635, 8.96], [7.851, 5.516, 14.547]]}, "run_times": ["melt and quench of 2 cells with the learned potential PET-MAD, 64 runs (159 atoms): 1,928 to 5,851 s each on 4 vCPUs (AMD EPYC, Intel Xeon).", "r²SCAN relaxation, 124 runs (159 atoms): 124 to 1,254 s each on 16 vCPUs (AMD EPYC, Intel Xeon).", "HSE06 single point, 4 runs (159 atoms): 362 to 1,818 s each on 16 vCPUs (AMD EPYC, Intel Xeon)."]}